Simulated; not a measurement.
{"formula": "YbBiO4", "space_group": "P2/c", "property": "magnetic ordering temperature, exchange couplings and magnons", "method": {"name": "r²SCAN fit to collinear orders' energies, with a classical Monte Carlo", "program": "The DFT code and UppASD 6.0.2", "known_error": "Our tests had too few crystals with such spins to give its error."}, "notes": ["The couplings are from the energies of collinear orders, with the relaxed crystal held. 21 runs were made, in cells of up to 24 atoms. The k-meshes have 64 to 126 points.", "The Curie–Weiss temperature is much rougher than an ordering temperature, and can have the wrong sign where couplings compete.", "With the same couplings, quantum spins S would have mean-field and Curie–Weiss temperatures (S + 1)/S times as large as these classical ones.", "The remaining notes are on the crystal's structure and ground state.", "r²SCAN binds trivalent Yb too weakly, by about 0.6 eV for each Yb atom beyond its usual error, and divalent YbCl₂ by 0.4, in our tests against measurement. It also puts Yb's filled 4f levels too high, which narrows the gap of a compound of divalent Yb or closes it.", "The ground state's two gaps alone don't show whether spin–orbit coupling has inverted the bands.", "Beside the open 4f shell of trivalent Ce, Eu or Yb, the gap in r²SCAN usually opens at the 4f levels, and was 4 to 8 times too narrow in our tests on five oxides.", "With spin–orbit coupling a gap in r²SCAN is usually too narrow, unless the bands are inverted, so it needn't be nearer the real one than the gap without.", "r²SCAN can choose the wrong magnetic order, or give one to a crystal that really has none."], "caution": "Some of these results are doubtful; see the notes after them.", "values": {"neel_temperature_K": null}, "structure": {"cell": {"a": 5.208, "b": 5.421, "c": 5.402, "beta": 93.16}, "sites": [["Yb", "2e", 0, 0.2397, 0.25], ["Bi", "2f", 0.5, 0.7262, 0.25], ["O", "4g", 0.2433, 0.0505, 0.5603], ["O", "4g", 0.249, 0.4551, 0.973]], "relaxed_in": "r²SCAN", "starting_structure": "a guess, made by putting other elements into another crystal's structure, and relaxing or resizing it with learned potentials"}, "ground_state": {"method": "r²SCAN", "program": "dft", "energy_above_hull_meV_per_atom": 0, "magnetic_order": "antiferromagnetic"}, "notes_on_the_results": {"notes": ["Because of the f moments of Yb, none of the figures below is given as a value.", "They are fitted to E = −Σ J e·e over pairs of unit vectors, so a positive J favours parallel spins. There are 7 couplings, out to 6.4 Å, which take in those of longer bonds. Of the couplings, 1 is too small to tell from none, and taken as none. The fit misses the energies by 0.04 meV per spin, where those energies span 3.0 meV per spin. So large a misfit could hide weak couplings that matter, so the results are rough. The spins are Yb 1.0 μB, by the orders' net moments. Spin–orbit coupling is left out, and the functional describes the f moments of Yb badly, so what follows may be far from the truth.", "The chief couplings in meV, each with the first atom's number of such neighbours and how their spins lie: Yb–Yb −0.78 (2 at 3.75 Å, opposed), −0.66 (2 at 3.91 Å, opposed), +0.05 (2 at 5.21 Å, parallel), +0.05 (2 at 5.40 Å, parallel), +0.04 (2 at 5.42 Å, parallel), −0.05 (2 at 6.29 Å, opposed).", "All of one atom's couplings add up to: Yb +3.27 meV. In such a sum each counts as positive where it favours this order. In the model, parallel spins lie 3.0 meV per spin above this order, with the structure held.", "In the model this order is stable against every small turn, so no spiral, canting or other order lies lower.", "In a classical Monte Carlo (UppASD) it orders at 8.1 K, against 13 K in mean field. The Curie–Weiss temperature is −10 K for these classical spins.", "Magnons, by UppASD's linear spin-wave theory without anisotropy: their band is 7.1 meV wide, and long waves travel at 2.6 km/s in the fastest direction and 1.2 in the slowest."]}, "run_times": {"this_property": ["r²SCAN single point, 2 runs (12 atoms, 126 k-points, spin-polarised): 42 to 55 s each on 4 vCPUs (Intel Xeon).", "r²SCAN single point, 19 runs (24 atoms, spin-polarised): from 12 s (64 k-points) to 52 s (72 k-points) on 16 vCPUs, summing to 8.2 min.", "UppASD, classical Heisenberg Monte Carlo temperature scan with the model's ground state and spin waves (2 spins and 12 couplings per cell, supercells of some thousands of spins): 22 s on 16 vCPUs (AMD EPYC).", "Together these used 2.4 vCPU-hours."]}}